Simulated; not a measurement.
{"formula": "CaSO4", "space_group": "Cmcm", "property": "electronic permittivity and Born charges", "method": {"name": "HSE06 perturbation theory, with the ions held, on the structure from r²SCAN", "program": "dft", "known_error": "In our tests of HSE06 on 19 crystals without moments, the electronic permittivity was typically 2% from the measured one, and at worst 35% too low."}, "notes": ["The indices and the reflectance, at normal incidence, hold well below the gap and above the vibrations, and the polarisability is by Clausius and Mossotti's relation. A single permittivity is a mean over directions, and the single index and the reflectance follow from the mean electronic permittivity. The principal indices are listed lowest first, and the birefringence is their spread.", "Tensors have x along a and y in the plane of a and b, and a Born tensor is that of the atom at its site's listed position, with a row for each direction of the field. An element's sites are numbered in the structure's order.", "The structure's stability wasn't tested in HSE06.", "The remaining notes are on the crystal's structure and ground state.", "The gap in r²SCAN is typically 20 to 30% too narrow, by our tests."], "values": {"electronic_permittivity": 2.52, "refractive_index": 1.59, "principal_refractive_indices": [1.566, 1.573, 1.618], "birefringence": 0.052, "reflectance_below_the_gap": 0.051, "electronic_polarisability_Å3_per_formula_unit": 6.1, "electronic_permittivity_tensor": [[2.45, 0, 0], [0, 2.62, 0], [0, 0, 2.48]], "born_charges_e": [{"site": "Ca", "mean": 2.52, "tensor": [[2.35, 0, 0], [0, 2.71, 0], [0, 0, 2.5]]}, {"site": "S", "mean": 3.55, "tensor": [[3.39, 0, 0], [0, 3.76, 0], [0, 0, 3.51]]}, {"site": "O1", "mean": -1.56, "tensor": [[-0.92, 0, 0], [0, -1.66, -0.5], [0, -0.58, -2.11]]}, {"site": "O2", "mean": -1.47, "tensor": [[-1.95, 0.37, 0], [0.43, -1.57, 0], [0, 0, -0.89]]}]}, "measured": ["Measured: electronic permittivity 2.5 (anhydrite, polycrystal, optical frequencies).", "Measured: refractive index 1.576 (at 589 nm).", "Measured: refractive index 1.569 (orthorhombic, single value listed).", "Measured: refractive index 1.575 (anhydrite, at 589 nm, single value).", "Measured: size of the birefringence 0.044 (anhydrite, at 589 nm).", "Measured: size of the birefringence 0.044 (anhydrite, at 589 nm, gamma minus alpha)."], "structure": {"cell": {"a": 7.005, "b": 6.204, "c": 7.012}, "sites": [["Ca", "4c", 0, 0.1494, 0.25], ["S", "4c", 0, 0.6531, 0.25], ["O", "8f", 0, 0.2037, 0.5812], ["O", "8g", 0.1702, 0.5121, 0.25]], "relaxed_in": "r²SCAN", "starting_structure": "a measured one from the Crystallography Open Database"}, "ground_state": {"method": "r²SCAN", "program": "dft", "energy_above_hull_meV_per_atom": 0, "magnetic_order": "none"}, "run_times": {"this_property": ["HSE06 single point (12 atoms, 16 k-points): 13 s on 16 vCPUs (AMD EPYC).", "HSE06 DFPT permittivity and Born charges with their ground state (12 atoms, 16 k-points, 16-point k-mesh for the field's response in a reduced basis, 3×3×3 k-mesh for the exact exchange in that response): 12 min on 32 vCPUs (AMD EPYC).", "Together these used 6.4 vCPU-hours."]}}